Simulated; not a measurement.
{"formula": "TiMnRuRh", "space_group": "F-43m", "property": "plasma frequency and Fermi velocity", "method": {"name": "r²SCAN", "program": "The DFT code and BoltzTraP2 26.3.1", "known_error": "In our tests on 28 metals, its plasma frequencies missed the measured ones by 13% in the median and were mostly too high, most of all in the magnets Fe and FeSn, at 1.7 and 2.6 times the measured."}, "notes": ["BoltzTraP2 interpolated the bands from 213 irreducible k-points. The sums over the Fermi surface are at 300 K, without spin–orbit coupling, averaged over magnetic domains. The plasma frequency is Drude's, unscreened. All electrons are taken to have one mean free path λ, which isn't calculated. Correlations that make electrons heavier are left out.", "These are the figures of the magnetic order that is given, and can change much with that order.", "The remaining notes are on the crystal's structure and ground state.", "r²SCAN can give a metal moments that are too large, or that the real one lacks, and can choose the wrong order."], "caution": "The crystal's structure or ground state is in some doubt; see the notes after the results.", "values": {"plasma_frequency_eV": 3.81, "rms_fermi_velocity_1e5_m_per_s": 2.92, "resistivity_times_mean_free_path_1e-16_ohm_m2": 11.7}, "structure": {"cell": {"a": 6.099}, "sites": [["Ti", "4a", 0, 0, 0], ["Mn", "4b", 0.5, 0.5, 0.5], ["Ru", "4c", 0.25, 0.25, 0.25], ["Rh", "4d", 0.75, 0.75, 0.75]], "relaxed_in": "r²SCAN", "starting_structure": "a calculated one from the Alexandria database"}, "ground_state": {"method": "r²SCAN", "program": "dft", "energy_above_hull_meV_per_atom": 56, "magnetic_order": "antiferromagnetic"}, "notes_on_the_results": {"notes": ["On their own k-mesh, these sums have 0.93 states per eV and atom at the Fermi level.", "The remaining notes are on the crystal's structure and ground state.", "In its magnetic order, a distortion strains the crystal by up to 0.3% and shifts atoms by up to 0.02 Å, which is averaged out in the structure that is given."]}, "run_times": {"this_property": ["r²SCAN single point with band energies, 3 runs (8 atoms, 2,048 k-points, spin-polarised): from 35 s (bands at 98 k-points) to 78 s (bands at 213 k-points) on 16 vCPUs, summing to 2.5 min.", "BoltzTraP2, band interpolation and Boltzmann transport, 2 runs (8 atoms, 8 bands): 7 s (213 irreducible k-points) and 10 s (98 irreducible k-points) on 4 vCPUs (Intel Xeon).", "Together these used 42 vCPU-minutes."]}}